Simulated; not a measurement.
{"formula": "Zr2VMn3", "space_group": "R-3m", "property": "plasma frequency and Fermi velocity", "method": {"name": "r²SCAN", "program": "The DFT code and BoltzTraP2 26.3.1", "known_error": "In our tests on 28 metals, its plasma frequencies missed the measured ones by 13% in the median and were mostly too high, most of all in the magnets Fe and FeSn, at 1.7 and 2.6 times the measured."}, "notes": ["BoltzTraP2 interpolated the bands from 231 irreducible k-points. The sums over the Fermi surface are at 300 K, without spin–orbit coupling. The plasma frequency is Drude's, unscreened. All electrons are taken to have one mean free path λ, which isn't calculated. Correlations that make electrons heavier are left out.", "These are the figures of the magnetic order that is given, and can change much with that order.", "The remaining notes are on the crystal's structure and ground state.", "r²SCAN can give a metal moments that are too large, or that the real one lacks, and can choose the wrong order.", "r²SCAN's large moments on Mn made several metals' volumes over 5% too large in our tests."], "structure": {"cell": {"a": 5.32, "c": 12.245}, "sites": [["Zr", "6c", 0, 0, 0.3766], ["V", "3a", 0, 0, 0], ["Mn", "9d", 0.5, 0, 0.5]], "relaxed_in": "r²SCAN", "starting_structure": "a calculated one from the Alexandria database"}, "values": {"plasma_frequency_eV": 2.41, "rms_fermi_velocity_1e5_m_per_s": 2.76, "resistivity_times_mean_free_path_1e-16_ohm_m2": 27.6, "lowest_plasma_frequency_eV": 2.07, "highest_plasma_frequency_eV": 2.56, "resistivity_times_mean_free_path_along_best_axis_1e-16_ohm_m2": 26.3, "resistivity_times_mean_free_path_along_worst_axis_1e-16_ohm_m2": 30.5, "spin_polarisation_of_current_percent": 51}, "ground_state": {"method": "r²SCAN", "program": "dft", "energy_above_hull_meV_per_atom": 0, "magnetic_order": "ferrimagnetic"}, "notes_on_the_results": {"notes": ["The plasma frequency is 2.56 eV in the ab plane and 2.07 along c, with a root mean square of 2.41.", "The resistivity times λ is 26.3 × 10⁻¹⁶ Ω m² in the ab plane and 30.5 along c, with a harmonic mean of 27.6.", "The mean plasma frequency is 2.09 eV for the majority spin and 1.19 eV for the minority spin, which add in squares. In these sums the two spins have 0.25 and 0.23 states per eV and atom, with root-mean-square velocities of 3.33 and 1.96 × 10⁵ m/s. With one relaxation time, the current's spin polarisation is 51%, in favour of the majority spin."]}, "run_times": {"this_property": ["r²SCAN single point with band energies, 3 runs (6 atoms, 1,024 k-points, spin-polarised): from 13 s (bands at 85 k-points) to 21 s (bands at 231 k-points) on 16 vCPUs (AMD EPYC), summing to 52 s.", "BoltzTraP2, band interpolation and Boltzmann transport, 2 runs (6 atoms, 12 bands): 6 s (85 irreducible k-points) and 6 s (231 irreducible k-points) on 4 vCPUs (AMD EPYC).", "Together these used 15 vCPU-minutes."]}}